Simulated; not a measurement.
{"formula": "Sr4Au9Ga13", "space_group": "P-6m2", "property": "electric field gradients and quadrupole couplings", "method": {"name": "r²SCAN", "program": "dft", "known_error": "These runs use's own PAW data, which differ from the ground state's."}, "notes": ["The gradients are for atoms at rest. Vzz is the tensor's principal value of largest size. A coupling is the size of eQVzz/h, for the isotope's tabulated quadrupole moment Q (Stone, IAEA, INDC(NDS)-0833, 2021). A site's number counts its element's sites in the structure's order.", "Spin–orbit coupling is left out, which can move the gradients at and beside Au. In our tests it moved some heavy elements' by next to nothing, and Bi's in Bi₂Se₃ by over half."], "caution": "Some of these results are doubtful; see the notes after them.", "structure": {"cell": {"a": 11.887, "c": 4.316}, "sites": [["Sr", "1a", 0, 0, 0], ["Sr", "3k", 0.462, 0.538, 0.5], ["Au", "3j", 0.2098, 0.7902, 0], ["Au", "3j", 0.5808, 0.4192, 0], ["Au", "3k", 0.8749, 0.1251, 0.5], ["Ga", "1c", "1/3", "2/3", 0], ["Ga", "3k", 0.1329, 0.8671, 0.5], ["Ga", "3k", 0.7463, 0.2537, 0.5], ["Ga", "6l", 0.323, 0.0435, 0]], "relaxed_in": "r²SCAN", "starting_structure": "a guess, made by putting other elements into another crystal's structure, and relaxing or resizing it with learned potentials"}, "values": {"sites": {"Sr1": {"Vzz_1e21_V_per_m2": -4.49, "asymmetry": 0.0, "isotope": "87Sr", "quadrupole_coupling_size_MHz": 33.1, "highest_NQR_line_MHz": 5.52}, "Sr2": {"Vzz_1e21_V_per_m2": -2.72, "asymmetry": 0.72, "isotope": "87Sr", "quadrupole_coupling_size_MHz": 20.0, "highest_NQR_line_MHz": 3.19}, "Au1": {"Vzz_1e21_V_per_m2": -12.8, "asymmetry": 0.13, "Vzz_axis": "at right angles to c (towards a neighbouring Ga)", "isotope": "197Au", "quadrupole_coupling_size_MHz": 169, "highest_NQR_line_MHz": 84.8}, "Au2": {"Vzz_1e21_V_per_m2": -4.95, "asymmetry": 0.62, "Vzz_axis": "at right angles to c", "isotope": "197Au", "quadrupole_coupling_size_MHz": 65.4, "highest_NQR_line_MHz": 34.7}, "Au3": {"Vzz_1e21_V_per_m2": -6.86, "asymmetry": 0.33, "Vzz_axis": "along c", "isotope": "197Au", "quadrupole_coupling_size_MHz": 90.8, "highest_NQR_line_MHz": 46.2}, "Ga1": {"Vzz_1e21_V_per_m2": 14.4, "asymmetry": 0.0, "isotope": "69Ga", "quadrupole_coupling_size_MHz": 59.4, "highest_NQR_line_MHz": 29.7}, "Ga2": {"Vzz_1e21_V_per_m2": -3.32, "asymmetry": 0.04, "isotope": "69Ga", "quadrupole_coupling_size_MHz": 13.7, "highest_NQR_line_MHz": 6.86}, "Ga3": {"Vzz_1e21_V_per_m2": 1.16, "asymmetry": 0.48, "isotope": "69Ga", "quadrupole_coupling_size_MHz": 4.82, "highest_NQR_line_MHz": 2.5}, "Ga4": {"Vzz_1e21_V_per_m2": -3.66, "asymmetry": 0.01, "isotope": "69Ga", "quadrupole_coupling_size_MHz": 15.1, "highest_NQR_line_MHz": 7.56}}}, "ground_state": {"method": "r²SCAN", "program": "dft", "energy_above_hull_meV_per_atom": 6, "magnetic_order": "none"}, "notes_on_the_results": {"notes": ["At Au1, a coarser mesh of k-points changes the gradient by 7%.", "At Au2, a coarser mesh of k-points changes the gradient by 12%.", "At Au3, a coarser mesh of k-points changes the gradient by 8%.", "By Löwdin's projections in the DFT code, Au1's d orbitals hold 9.55 electrons, and dxy + dx²−y² − (dxz + dyz)/2 − dz² is +0.02, with z along the axis of Vzz; Au2's d orbitals hold 9.59 electrons, and dxy + dx²−y² − (dxz + dyz)/2 − dz² is +0.04, with z along the axis of Vzz; Au3's d orbitals hold 9.53 electrons, and dxy + dx²−y² − (dxz + dyz)/2 − dz² is +0.02, with z along the axis of Vzz. These counts move charge from anions to cations, so they compare only between sites with like neighbours, and to about 0.03 electron. A positive imbalance makes Vzz more positive, but uneven p orbitals, which aren't counted, often outweigh it.", "The gradient at Au1, Au2 and Au3 is less sure than the known error says. Those of linear gold(I) were 11 to 38% too small, and those of square-planar gold(III) up to 1.9 mm/s off, most of all where the measured one is near zero.", "At Sr1, Sr2, Ga1, Ga2, Ga3 and Ga4, a coarser mesh of k-points may change the gradient by up to a quarter, or by 0.04 × 10²¹ V/m² where it is small."]}, "run_times": {"this_property": ["r²SCAN single point with electric field gradients (26 atoms, 300 k-points): 4.7 min on 4 vCPUs (Intel Xeon).", "r²SCAN single point with electric field gradients on a coarser k-mesh as a check (26 atoms, 160 k-points): 80 s on 4 vCPUs (Intel Xeon).", "r²SCAN single point (26 atoms, 300 k-points): 1.7 min on 16 vCPUs (Intel Xeon).", "Together these used 51 vCPU-minutes."]}}